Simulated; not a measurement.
{"material": "amorphous Si₄₈N₄₀C₁₂ at 2.466 g/cm³", "family": "covalent amorphous films", "design": {"base": "Si", "second": "N", "second_percent": 40, "third": "C", "third_percent": 12, "fourth": null, "fourth_percent": 0, "packing": 86}, "nominal_atomic_percent": {"C": 12.0, "N": 40.0, "Si": 48.0}, "method": "One cell of this glass, which learned potentials quenched from the melt and DFT then relaxed. One cell's values scatter about the glass's. Springs hindered gas molecules from forming while it was hot, and where there is Si they also hinder any O from bonding to C or H. The density is an input. So fast a quench leaves far more dangling bonds than a real film has, and the composition may really crystallise or unmix. VASP then calculated the cells in r²SCAN+rVV10 at one k-point, without spin. A cell counts as relaxed if no force is over 0.15 eV/Å. A learned potential proposes how the ions follow a strain or a field, and directions in which it slides are pinned. That can leave one cell's modulus a fifth too high. The moduli are Voigt's averages, an upper bound. Neighbours are counted within 0.4 Å of the sum of their covalent radii but not across four-membered rings, and their means are over the atoms other than hydrogen. The mean bond length averages each kind of bond's median, and leaves out bonds to hydrogen. The formation energy is from the elements' crystals and molecules, whose runs had their own cutoff and k-meshes, with no correction. The electrons' responses are plain r²SCAN's. The spectrum is of independent electrons on a finer mesh, with the empty bands raised by HSE06's shift. The index is at 633 nm, from ε∞ in a finite field, with that spectrum's dispersion. A defect's absorption can pull a cell's index below √ε∞.", "check_against_measurements": {"summary": "Against measurements on deposited films, at their measured densities, this method's mean error, and its root-mean-square error in a change, were: Young's modulus 15% high and 31% (9 cases, and 4 with no value); index 31% high and 76% (10 cases, and 7 with no value); dielectric constant κ 4% low and 23% (13 cases, and 1 with no value). Over amorphous materials of all sorts, they were 1% high and 2% for 50 bond lengths, and 1% high and 13% for 53 coordination numbers. The index did no better than predicting no change. No formation energy or thermal conductivity was compared.", "properties": {"Young's modulus": {"bar": "missed, with an error in a change of 31%, against a bar of 22% and 143% for predicting no change", "least_change_taken_as_resolved": "37%"}, "dielectric constant κ": {"bar": "missed, with an error in a change of 23%, against a bar of 15% and 40% for predicting no change", "least_change_taken_as_resolved": "27%"}, "mean bond length": {"bar": "missed, with an error in a change of 2.7% among films, against a bar of 2% and 22% for predicting no change", "least_change_taken_as_resolved": "4%"}, "mean coordination number": {"bar": "missed, with an error in a change of 13% (15% among films), against a bar of 10% and 69% for predicting no change", "least_change_taken_as_resolved": "17%"}}, "failed": {"refractive index": "an error in a change of 76%, against a bar of 3.5% and 18% for predicting no change"}}, "atoms_in_the_cell": {"C": 12, "N": 40, "Si": 48}, "density_g_per_cm3": 2.466, "youngs_modulus_gpa": 195.249, "mean_coordination": 3.54, "mean_bond_length_angstrom": 1.857, "formation_energy_ev_per_atom": -0.614, "pressure_gpa": -10.319, "static_dielectric_constant": 9.219, "refractive_index": 2.254, "bulk_modulus_gpa": 99.579, "shear_modulus_gpa": 83.211, "electronic_dielectric_constant": 5.114, "hse06_gap_between_levels_at_gamma_ev": 1.16, "failures": [], "structure_from_the_learned_potential": {"cubic_cell_side_angstrom": 11.139, "positions_angstrom": {"C": [[2.928, 2.204, 4.667], [3.77, 3.172, 1.55], [9.913, 6.316, 10.071], [9.026, 8.797, 8.663], [2.305, 9.504, 6.338], [8.969, 8.099, 2.864], [7.444, 7.898, 0.256], [7.063, 2.478, 1.469], [10.457, 9.396, 0.078], [7.948, 10.486, 1.772], [5.856, 5.116, 0.612], [1.753, 7.364, 10.365]], "N": [[1.426, 1.567, 1.924], [10.42, 10.602, 6.858], [5.426, 1.299, 3.433], [4.851, 11.122, 5.941], [7.855, 10.43, 6.731], [9.362, 0.607, 9.281], [8.441, 5.394, 1.387], [10.954, 4.155, 1.349], [1.489, 4.309, 3.626], [3.106, 3.692, 7.513], [10.534, 5.643, 4.142], [1.088, 6.775, 2.249], [8.766, 3.647, 10.646], [5.99, 10.304, 10.467], [6.583, 9.352, 4.462], [3.091, 6.668, 7.8], [9.095, 10.586, 4.327], [1.643, 1.167, 7.284], [2.39, 9.051, 1.069], [9.807, 1.54, 2.545], [5.167, 9.357, 1.944], [4.206, 5.121, 3.646], [3.648, 0.317, 0.538], [5.322, 9.135, 7.296], [0.61, 0.345, 4.524], [3.404, 4.972, 9.992], [0.6, 3.768, 6.33], [4.858, 7.504, 9.786], [10.654, 1.66, 11.057], [1.106, 10.733, 9.836], [3.671, 6.265, 1.246], [3.121, 10.721, 3.45], [1.864, 6.552, 5.268], [2.403, 2.211, 10.023], [9.539, 8.137, 5.778], [4.086, 7.962, 4.324], [0.414, 7.292, 7.783], [6.281, 6.973, 2.822], [0.876, 4.651, 9.065], [3.661, 11.004, 8.781]], "Si": [[0.503, 6.376, 9.345], [7.837, 6.983, 1.86], [6.235, 6.602, 10.562], [7.44, 4.068, 0.706], [0.733, 4.967, 5.076], [8.19, 1.183, 1.94], [2.751, 9.183, 4.469], [1.858, 7.539, 6.887], [9.809, 9.555, 1.787], [1.213, 9.2, 10.818], [9.155, 8.111, 10.327], [4.084, 4.736, 0.399], [6.574, 9.571, 0.738], [4.322, 0.881, 4.565], [10.768, 3.929, 7.998], [4.535, 10.934, 10.255], [10.049, 7.408, 4.256], [5.866, 7.956, 8.393], [2.275, 7.254, 1.054], [10.988, 2.323, 1.468], [10.393, 0.063, 3.402], [10.609, 0.024, 10.395], [7.969, 9.642, 3.45], [9.811, 7.64, 7.453], [9.091, 5.642, 8.282], [6.303, 10.032, 6.089], [9.685, 2.369, 9.742], [1.098, 7.734, 3.777], [5.439, 2.285, 2.139], [6.651, 5.776, 8.333], [3.323, 6.734, 9.524], [5.514, 8.428, 3.43], [9.699, 4.95, 0.252], [3.7, 6.262, 4.876], [5.071, 5.904, 2.249], [9.041, 10.519, 8.106], [3.615, 10.12, 1.733], [9.255, 9.881, 5.832], [0.368, 5.201, 2.647], [2.732, 1.835, 0.659], [3.112, 3.73, 3.373], [2.419, 3.833, 9.162], [4.039, 5.279, 7.122], [3.94, 10.217, 7.173], [0.85, 10.986, 6.308], [2.128, 0.747, 8.98], [1.899, 0.993, 3.574], [2.081, 2.713, 6.436]]}}, "structure_relaxed_by_dft": {"cubic_cell_side_angstrom": 11.139, "positions_angstrom": {"C": [[2.903, 2.205, 4.691], [3.773, 3.17, 1.558], [9.933, 6.358, 10.1], [9.176, 8.853, 8.684], [2.308, 9.477, 6.302], [8.974, 8.124, 2.868], [7.46, 7.943, 0.251], [7.055, 2.493, 1.465], [10.469, 9.401, 0.114], [7.969, 10.509, 1.775], [5.866, 5.136, 0.591], [1.755, 7.355, 10.365]], "N": [[1.424, 1.576, 1.934], [10.401, 10.608, 6.83], [5.42, 1.338, 3.446], [4.846, 11.124, 5.944], [7.842, 10.425, 6.746], [9.355, 0.635, 9.281], [8.435, 5.424, 1.377], [10.958, 4.166, 1.344], [1.49, 4.304, 3.637], [2.965, 3.543, 7.604], [10.537, 5.66, 4.128], [1.109, 6.774, 2.273], [8.779, 3.661, 10.654], [6.023, 10.378, 10.459], [6.578, 9.367, 4.45], [3.094, 6.56, 7.78], [9.07, 10.619, 4.341], [1.586, 1.11, 7.287], [2.407, 9.048, 1.067], [9.814, 1.538, 2.544], [5.199, 9.413, 1.908], [4.227, 5.14, 3.62], [3.642, 0.308, 0.527], [5.315, 9.108, 7.267], [0.603, 0.338, 4.515], [3.357, 4.931, 10.017], [0.539, 3.787, 6.344], [4.84, 7.466, 9.747], [10.65, 1.66, 11.06], [1.098, 10.713, 9.844], [3.689, 6.286, 1.223], [3.107, 10.734, 3.428], [1.809, 6.572, 5.251], [2.365, 2.177, 10.055], [9.537, 8.133, 5.782], [4.051, 8.031, 4.166], [0.447, 7.274, 7.775], [6.283, 7.012, 2.792], [0.827, 4.643, 9.112], [3.649, 10.989, 8.765]], "Si": [[0.507, 6.386, 9.351], [7.835, 7.023, 1.845], [6.269, 6.654, 10.536], [7.437, 4.089, 0.707], [0.735, 4.984, 5.081], [8.189, 1.207, 1.943], [2.747, 9.202, 4.424], [1.898, 7.47, 6.876], [9.809, 9.566, 1.807], [1.214, 9.181, 10.816], [9.18, 8.156, 10.33], [4.088, 4.739, 0.4], [6.602, 9.611, 0.711], [4.327, 0.922, 4.591], [10.757, 3.966, 8.002], [4.535, 10.925, 10.239], [10.036, 7.415, 4.257], [5.792, 7.802, 8.279], [2.285, 7.256, 1.059], [10.995, 2.331, 1.472], [10.383, 0.073, 3.421], [10.601, 0.005, 10.397], [7.962, 9.666, 3.449], [9.86, 7.676, 7.473], [9.097, 5.707, 8.356], [6.293, 10.033, 6.09], [9.686, 2.371, 9.762], [1.111, 7.683, 3.827], [5.426, 2.295, 2.13], [6.741, 5.726, 8.407], [3.312, 6.674, 9.498], [5.511, 8.475, 3.374], [9.707, 4.98, 0.256], [3.879, 6.324, 4.931], [5.075, 5.921, 2.244], [9.061, 10.528, 8.109], [3.625, 10.125, 1.723], [9.23, 9.873, 5.83], [0.381, 5.201, 2.649], [2.731, 1.819, 0.665], [3.132, 3.752, 3.399], [2.351, 3.786, 9.208], [4.094, 5.008, 7.113], [3.928, 10.19, 7.155], [0.843, 10.936, 6.301], [2.113, 0.727, 8.978], [1.896, 1.008, 3.576], [2.002, 2.664, 6.477]]}}, "run_times": ["melt and quenches on learned NEPs in LAMMPS, and an anneal on PET-MAD-S 1.6, 6 runs (100 atoms): 4,615 to 4,974 s each on 4 vCPUs (AMD EPYC).", "r²SCAN+rVV10 relaxation in VASP, 6 runs (100 atoms): 380 to 2,039 s each on 16 vCPUs (AMD EPYC, Intel Xeon).", "r²SCAN response to a field in VASP, 4 runs (100 atoms): 672 to 1,537 s each on 16 vCPUs (AMD EPYC, Intel Xeon).", "r²SCAN response to a field in VASP (again, by damped steps, as the Born charges had missed their sum rule), 4 runs (100 atoms): 1,068 to 4,742 s each on 16 vCPUs (AMD EPYC, Intel Xeon).", "r²SCAN+rVV10 force constants in VASP, 4 runs (100 atoms): 480 to 621 s each on 16 vCPUs (AMD EPYC, Intel Xeon).", "r²SCAN+rVV10 elastic constants in VASP, 6 runs (100 atoms): 694 to 1,413 s each on 16 vCPUs (AMD EPYC, Intel Xeon).", "HSE06 levels in VASP, 4 runs (100 atoms): 102 to 107 s each on 16 vCPUs (AMD EPYC, Intel Xeon).", "r²SCAN optical spectrum in VASP, 4 runs (100 atoms): 254 to 529 s each on 16 vCPUs (AMD EPYC, Intel Xeon)."]}